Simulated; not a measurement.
{"formula": "Rb2SeI2Cl4", "space_group": "I4/m", "property": "point defect", "of": {"defect": "S on Cl's site"}, "method": {"name": "r²SCAN+rVV10 supercell at one k-point, searched from several starting structures in PBEsol, corrected for its size, and set against HSE06's band edges", "program": "VASP 6.6.1, with our DFT code for the band edges and the permittivity, and pydefect 0.10.1 for the correction", "known_error": "Twenty-four acceptors' levels were 0.26 eV from measured ones on average, and mostly too deep, and localised holes were up to 0.8 eV too deep; formation energies were 0.5 eV off for Schottky and Frenkel pairs, nearly all in halides, and a like calculation of neutral oxygen vacancies was 0.8 eV off."}, "notes": ["Charges from +1 to −1 were calculated, in a supercell of 54 atoms whose images lie 12.6 Å apart. There, at one mean-value k-point, away from Γ, VASP relaxed ten defect structures with PBEsol, and then, with r²SCAN+rVV10, the best at each charge that the defect held. A relaxation stops, often at its first step in the second functional, once it is predicted to gain under 4 meV more in the first or 8 meV in the second, and that gain is counted. One that runs out of steps may have up to 50 meV left. The size correction (after Kumagai and Oba) uses a static permittivity of 8.0 to 11.1 by axis.", "Only the nearest neighbours are listed, so longer bonds may be left out.", "The remaining notes are on the crystal's structure and ground state.", "The gap of a halide in r²SCAN+rVV10 is typically 25 to 35% too narrow, by our tests.", "With spin–orbit coupling a gap in r²SCAN+rVV10 is usually too narrow, so it needn't be nearer the real one than the gap without."], "caution": "Some of these results are doubtful; see the notes after them.", "structure": {"cell": {"a": 7.555, "c": 10.117}, "sites": [["Rb", "4d", 0, 0.5, 0.25], ["Se", "2a", 0, 0, 0], ["I", "4e", 0, 0, 0.2762], ["Cl", "8h", 0.2048, 0.2466, 0]], "relaxed_in": "r²SCAN+rVV10", "starting_structure": "a calculated one, made by putting other elements into a structure from the Materials Project or the Crystallography Open Database and relaxing it with the learned potential PET-OMat"}, "values": {"host_band_gap_eV": 2.0, "stable_charges": [1, 0, -1], "transition_levels": [{"charges": "+1/0", "above_valence_band_eV": null, "below_conduction_band_eV": null}, {"charges": "0/-1", "above_valence_band_eV": 1.2, "below_conduction_band_eV": 0.8, "kind": "hole localised at the defect"}], "formation_energy_with_fermi_level_at_valence_band_top_eV": {"+1": 0.42, "0": 0.82, "-1": 2.02}, "formation_energy_with_fermi_level_in_mid_gap_eV": 0.82, "growth_for_these_energies": {"chemical_potentials_from_elements_at_0_K_eV": {"S": 0.0, "Cl": -0.88}, "in_equilibrium_with": ["the phases into which the crystal would decompose, in its place", "elemental S", "solid RbCl from the Materials Project", "solid SeI₃ from OQMD", "solid Rb₂SeCl₆ from the Materials Project"]}, "unpaired_electrons": {"+1": 0, "0": 1, "-1": 0}, "capture_of_a_carrier": {"charge_before": 0, "captures": "electron", "zero_phonon_line_eV": 0.8, "relaxation_energy_eV": 0.78, "mean_phonon_energy_meV": 19, "huang_rhys_factor": 40.4, "classical_barrier_to_nonradiative_capture_eV": 0.0, "emission_peak_if_radiative_eV": null, "emission_width_at_300_K_eV": null}}, "ground_state": {"method": "r²SCAN+rVV10", "program": "our DFT code", "energy_above_hull_meV_per_atom": 37, "magnetic_order": "none"}, "notes_on_the_results": {"notes": ["Aligned by the mean electrostatic potential, HSE06's valence-band top lies 0.18 eV below r²SCAN+rVV10's, and its conduction-band bottom 0.20 eV above r²SCAN+rVV10's, whose gap is 1.62 eV with the supercell's settings. These values leave out spin–orbit coupling, which narrows the ground state's gap by 0.18 eV. Unless it is said below, a deep level stays put while those edges move, so its depth changes by that edge's shift.", "The level (+1/0) isn't settled, since if the localised hole comes out too deep, it comes out too near the valence band. The crossing (+1/−1) doesn't depend on that, and lies 0.80 eV above the valence-band top. At the level (0/−1) the hole is localised on a single S (one with 4 Rb and 1 Se neighbours). Its energy is taken from the orbital that it empties, in the distorted cell with that orbital filled, since r²SCAN would spread it out, and moves with the valence-band top from r²SCAN to HSE06.", "At a charge of −1, it has 1 Se at 2.09 Å, where Cl had 1 Se at 2.42 Å. At a charge of +1, it has 1 Se at 2.39 Å and 1 I at 2.44 Å, where Cl had 1 Se at 2.42 Å, and lies 0.4 Å off the site, and one I atom has moved 1.4 Å towards the defect's site. At a charge of 0 the defect has the localised hole. 60% of its orbital is on one S, with 21% on one I nearby. The S's bond to Se, of 2.09 Å, lengthens by 0.14 Å, and its 4 bonds to Rb, of 3.52 to 3.76 Å, lengthen by between 0.10 and 0.19 Å. The S moves 0.18 Å relative to those neighbours. Another bond of 2.90 Å, between one I and one Se, shortens by 0.15 Å.", "By these energies the crystal can't form from Cl₂ and I₂ at 1000 K and 1 bar (−1.20 eV for Cl and −1.06 eV for I), so, of the growths that its competing phases allow, the one that needs the least of those gases is taken, whether or not it is the best. These energies put the crystal 37 meV per atom above its competing phases of other formulas, so it is taken as level with them, which narrows the chemical potentials' range or fixes them.", "At a charge of 0 the defect can capture an electron from the conduction-band bottom, which frees 0.80 eV. The atoms then move, by 7.4 amu^½ Å in mass-weighted distance, and give 0.78 eV to phonons, so the emission peaks at 0.02 eV. Of that relaxation, 0.18 eV is the correction for the cell's size, mostly for the ions' polarisation beyond it. The motion and its forces are only those within the cell. By the forces that set off that motion, the phonons' mean energy is 19 meV, and so the Huang–Rhys factor is 40. That makes the band 0.29 eV wide at half its height in the cold, and 0.48 eV at 300 K. The two states' parabolas cross 0.00 eV up, which is the classical barrier to capture without light. Any error in HSE06's gap passes into these energies. Stiff modes rule the phonons' mean energy, so the Huang–Rhys factor is a lower bound. By these energies so much of what the capture frees goes to phonons that it would hardly give light, so its peak and width are only for information. The electron is taken from its band's edge, though by this method it first traps itself in this crystal, by 0.26 eV, which would lower the zero-phonon line by as much. In our tests in GaN, this method's emission peaks were 0.15 to 0.9 eV too low.", "At a charge of +1 at least one starting structure didn't settle, or rearranged the whole cell, and is left out.", "By this method a hole also traps itself in the perfect crystal, by 0.19 eV, so no more than the rest of its depth binds it to the defect.", "These numbers aren't settled, and are only for information. Counted from the valence-band top, the runs put the level (+1/0) at 0.39 eV."]}, "run_times": {"this_property": ["Our DFT code, r²SCAN single point, 2 runs (9 atoms): 6 s (3×3×3 k-mesh) and 9 s (5×5×5 k-mesh) on 4 vCPUs (Intel Xeon).", "Our DFT code, r²SCAN single point with band energies, 3 runs (9 atoms): from 11 s (3×3×3 k-mesh, bands at 46 k-points) to 15 s (4×4×4 k-mesh, bands at 4 k-points) on 4 vCPUs (Intel Xeon), summing to 37 s.", "Our DFT code, HSE06 single point with band energies (9 atoms, 3×3×3 k-mesh, bands at 4 k-points): 43 s on 16 vCPUs (Intel Xeon).", "Our DFT code, r²SCAN DFPT Γ-point phonons, permittivity and Born charges with their ground state (9 atoms, 4×4×4 k-mesh, 6×6×6 k-mesh for the density and further k-points of its own for the field's response): 74 s on 16 vCPUs (Intel Xeon).", "pydefect, finite-size charge corrections, 16 runs: 1 to 4 s each on 4 vCPUs (AMD EPYC), summing to 40 s.", "Its runs, timed or not, include those on the perfect crystal, and any on an element, but not those behind its hull of competing phases."]}}